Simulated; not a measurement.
{"material": "Al0.75Sc0.25N with Ga on 16.7% of the cation sites, as a (0001) film at +2% biaxial strain", "wanted": "its permittivity, stiffness and piezoelectric constants", "series": ["Al0.75Sc0.25N with 8 X on cation sites, in a cell of 48 formula units, as a film at +2% strain: the element X changes", "Al0.75Sc0.25N with n Ga on cation sites, in a cell of 48 formula units, as a film at +2% strain: the number n changes", "Al0.75Sc0.25N with 8 Ga on cation sites, in a cell of 48 formula units, as a film: the strain changes"], "method": "Plane-wave PAW DFT in our DFT code, at 0 K, in a neutral periodic cell of 48 formula units, Al28Sc12Ga8N48, with a smooth cutoff centred at 570 eV (510 in HSE06). Structures were searched with the learned potential PET-MAD, and relaxed on the forces of r²SCAN+rVV10. The cations are in one fixed quasi-random arrangement. The film is a bulk cell with no surfaces, whose plane is held at this strain from the same composition's stress-free wurtzite phase (positive is tensile). Its height is free. Values in r²SCAN, PBEsol and LDA are each relaxed again in that functional, on its own lattice. Gaps are between the last filled and the first empty level on four k-points that include Γ, after a search for lower electronic states, and HSE06's are on the r²SCAN+rVV10 structures. Optical permittivities and Born charges are by perturbation theory, on k-points that our DFT code refines. The ions' harmonic response, the stiffness and the Berry phases are by finite differences on the k-point (¼, ¼, ¼).", "definitions": "Permittivities are relative and at fixed strain, stiffnesses are at fixed field, and piezoelectric constants are the proper ones. All are those of one domain, with no part from moving walls, hopping defects or a change of phase. Axis 3 is c, from a cation to the anion that it bonds along c, and the tensors are averaged about it. d33f = e33/C33 and e31f = e31 − e33·C13/C33 are a clamped film's, kt² = e33²/(e33² + ε₀·ε33·C33), and the sound speed is the longitudinal one at open circuit. Stiffnesses are the slopes of the stress in the strained state, and C13 is that of σ3. The effective polar frequency is that at which one vibration with all the Born charges' strength would give the ions' part of the permittivity. The shifts are means along axis 3, for a field or a strain along it, and linearity is tested only there. Coordinations are Hoppe's effective ones.", "known_errors": ["Mean errors of r²SCAN+rVV10 against measurements at room temperature, with marks that were set beforehand: undoped wurtzites' stiffness, 5% on 15 values (mark 10%); undoped wurtzites' piezoelectric constants, 17% on 6 values (mark 20%); undoped wurtzites' static permittivity, 8% on 5 values (mark 15%); AlScN's stiffness, 5% on 14 values (mark 10%) and 8% on 6 changes with doping (mark 50%); AlScN's piezoelectric constants e, 10% on 11 values (mark 20%) and 22% on 2 changes with doping (mark 50%); AlScN's piezoelectric constants d, 13% on 7 values (mark 30%); d33 in wurtzite alloys other than AlScN, 57% on 4 values (mark 30%), which misses; their gain in d33, 37% on 6 changes with doping (mark 50%); AlN alloys' coupling, 36% on 7 values (mark 30%) and 65% on 2 changes with doping (mark 50%), which misses; AlN alloys' sound speed, 6% on 5 values (mark 7%) and 20% on 3 changes with doping (mark 50%); AlN alloys' static permittivity, 19% on 8 values (mark 20%); wurtzites' optical permittivity, 12% on 11 values (mark 10%) and 37% on 5 changes with doping (mark 50%), which misses.", "For AlN and its alloys alone, the sizes were off by these amounts: static permittivity −35 to +15% (9 values); constants e −13 to +24% (14 values); constants d −22 to +28% (9 values); coupling −4 to +94% (7 values); stiffness −16 to +14% (19 values); optical permittivity −6 to −3% (3 values).", "Most alloys' measured values are films' or resonators', and laboratories differ by up to about half, so that error may not all be the method's. Strained films, GaN's piezoelectric constants and hosts other than AlN, GaN and ZnO weren't checked against measurements.", "Against denser k-meshes, in three alloys, the semilocal permittivities, stiffnesses and e33 moved by 0.2% at most, and the shears' e by under 2%.", "In 8 polar cells VASP, along our DFT code's patterns of shifts, differed on average by 12.6% in the ions' part of ε33, 1.2% in e33 and 0.3% in C33.", "In 12 nitride alloys, the standard deviation between two or three quasi-random arrangements was 0 to 8% in e33, 1 to 12% in d33f and 0 to 5% in ε33."], "phases": {"wurtzite": {"static_permittivity_33": {"r²SCAN+rVV10": 13.28, "r²SCAN": 13.28, "PBEsol": 14.27, "LDA": 14.01}, "static_permittivity_11": {"r²SCAN+rVV10": 9.7, "r²SCAN": 9.76, "PBEsol": 10.26, "LDA": 10.02}, "optical_permittivity_33": {"r²SCAN+rVV10": 5.24, "r²SCAN": 5.22, "PBEsol": 5.74, "LDA": 5.65}, "optical_permittivity_11": {"r²SCAN+rVV10": 5.03, "r²SCAN": 5.01, "PBEsol": 5.46, "LDA": 5.39}, "e33_C_per_m2": {"r²SCAN+rVV10": 2.6, "r²SCAN": 2.52, "PBEsol": 2.75, "LDA": 2.88}, "e31_C_per_m2": {"r²SCAN+rVV10": -0.59, "r²SCAN": -0.56, "PBEsol": -0.62, "LDA": -0.67}, "e15_C_per_m2": {"r²SCAN+rVV10": -0.15, "r²SCAN": -0.14, "PBEsol": -0.17, "LDA": -0.19}, "d33f_pm_per_V": {"r²SCAN+rVV10": 12.11, "r²SCAN": 11.62, "PBEsol": 14.3, "LDA": 14.52}, "e31f_C_per_m2": {"r²SCAN+rVV10": -2.06, "r²SCAN": -1.93, "PBEsol": -2.34, "LDA": -2.53}, "thickness_coupling_kt2_percent": {"r²SCAN+rVV10": 21.1, "r²SCAN": 19.9, "PBEsol": 23.7, "LDA": 25.2}, "C33_GPa": {"r²SCAN+rVV10": 215, "r²SCAN": 217, "PBEsol": 192, "LDA": 198}, "C11_GPa": {"r²SCAN+rVV10": 303, "r²SCAN": 301, "PBEsol": 286, "LDA": 302}, "C12_GPa": {"r²SCAN+rVV10": 129, "r²SCAN": 125, "PBEsol": 127, "LDA": 137}, "C13_GPa": {"r²SCAN+rVV10": 121, "r²SCAN": 119, "PBEsol": 120, "LDA": 128}, "C44_GPa": {"r²SCAN+rVV10": 111, "r²SCAN": 110, "PBEsol": 103, "LDA": 108}, "sound_speed_along_c_km_per_s": {"r²SCAN+rVV10": 8.51, "r²SCAN": 8.51, "PBEsol": 8.18, "LDA": 8.29}, "gap_eV": {"r²SCAN+rVV10": 3.53, "r²SCAN": 3.57, "PBEsol": 3.05, "LDA": 3.01, "HSE06": 4.4}, "lattice_constants_A": {"r²SCAN+rVV10": [3.292, 4.948], "r²SCAN": [3.296, 4.964], "PBEsol": [3.297, 4.937], "LDA": [3.271, 4.886]}, "what_explains_them_in_r²SCAN+rVV10": {"c_over_a": 1.503, "mean_u": 0.3979, "least_and_most_buckling_of_a_column_A": [0.28, 0.59], "volume_per_cation_site_A3": 23.22, "density_g_per_cm3": 3.762, "by_element": {"Al": {"coordination": 4.0, "bond_A": 1.916, "bader_charge_e": 2.49, "born_charge_11_33_e": [2.62, 2.75], "shift_against_N_pm_per_MV_per_cm": 0.28, "shift_against_N_pm_per_percent_of_strain": 1.2}, "Ga": {"coordination": 4.0, "bond_A": 1.971, "bader_charge_e": 1.64, "born_charge_11_33_e": [2.68, 2.83], "shift_against_N_pm_per_MV_per_cm": 0.31, "shift_against_N_pm_per_percent_of_strain": 1.1}, "Sc": {"coordination": 4.0, "bond_A": 2.095, "bader_charge_e": 1.9, "born_charge_11_33_e": [2.97, 3.35], "shift_against_N_pm_per_MV_per_cm": 0.52, "shift_against_N_pm_per_percent_of_strain": 2.44}, "N": {"coordination": 3.8, "bond_A": 1.955, "bader_charge_e": -2.2, "born_charge_11_33_e": [-2.72, -2.91]}}, "mean_stress_in_the_plane_GPa": 6.4, "effective_polar_frequency_11_33_per_cm": [582, 475], "ions'_part_of_the_permittivity_33": {"linear": 8.04, "between fields of ±1 MV/cm": 8.03}, "with_the_ions_clamped": {"e33_C_per_m2": -0.47, "C33_GPa": 364}, "ions'_part_of_e33_C_per_m2": {"linear": 3.07, "between strains of ±0.5%": 3.07}}}}, "changes": {"from": "Al0.75Sc0.25N with Ga on 16.7% of the cation sites, as a (0001) film at 0% biaxial strain", "the wurtzite phase's static permittivity along c": {"r²SCAN+rVV10": 1.29, "r²SCAN": 1.26, "PBEsol": 1.52, "LDA": 1.53, "methods_agree_on_the_sign": "yes"}, "the wurtzite phase's e33, in C/m²": {"r²SCAN+rVV10": 0.58, "r²SCAN": 0.58, "PBEsol": 0.66, "LDA": 0.68, "methods_agree_on_the_sign": "yes"}, "the wurtzite phase's d33 with its plane clamped, in pm/V": {"r²SCAN+rVV10": 4.34, "r²SCAN": 4.18, "PBEsol": 5.57, "LDA": 5.59, "methods_agree_on_the_sign": "yes"}, "the wurtzite phase's thickness coupling kt², in %": {"r²SCAN+rVV10": 8.2, "r²SCAN": 7.9, "PBEsol": 9.8, "LDA": 10.1, "methods_agree_on_the_sign": "yes"}, "the wurtzite phase's C33, in GPa": {"r²SCAN+rVV10": -45, "r²SCAN": -45, "PBEsol": -47, "LDA": -49, "methods_agree_on_the_sign": "yes"}}, "r²SCAN+rVV10_structure_of_the_wurtzite_phase": {"cell_A": [[9.876, 0.0, 0.0], [0.0, 11.404, 0.0], [0.0, 0.0, 9.896]], "fractional_positions": {"Al": "0.9990 0.0040 0.0018; 0.1609 0.2509 0.0034; 0.9985 0.1626 0.2513; 0.1620 0.4117 0.2485; 0.9941 0.0013 0.5032; 0.9937 0.1671 0.7540; 0.0009 0.5002 0.0014; 0.1559 0.9200 0.2570; 0.9945 0.4979 0.5030; 0.1567 0.7537 0.5082; 0.9912 0.6652 0.7499; 0.1582 0.9203 0.7484; 0.3305 0.1724 0.2614; 0.5026 0.4075 0.2602; 0.5104 0.2481 0.5014; 0.3336 0.4963 0.0102; 0.5008 0.7496 0.0006; 0.5075 0.9211 0.2560; 0.5094 0.7512 0.5041; 0.5030 0.9133 0.7487; 0.8372 0.2460 0.0030; 0.6694 0.1608 0.2558; 0.8342 0.2496 0.5023; 0.6759 0.1651 0.7498; 0.8394 0.7502 0.0016; 0.8377 0.9206 0.2517; 0.6769 0.5007 0.5024; 0.8411 0.9163 0.7521", "Ga": "0.1527 0.2529 0.5015; 0.1583 0.4167 0.7556; 0.0030 0.6705 0.2541; 0.6740 0.9989 0.5063; 0.8379 0.4149 0.7550; 0.6656 0.5008 0.0017; 0.8336 0.7508 0.5017; 0.6760 0.6715 0.7562", "Sc": "0.1565 0.7514 0.9874; 0.3291 0.0008 0.0026; 0.5019 0.2527 0.9980; 0.3325 0.9939 0.4833; 0.3281 0.1655 0.7335; 0.5053 0.4183 0.7370; 0.3311 0.6732 0.2426; 0.3275 0.4970 0.4827; 0.3334 0.6683 0.7399; 0.6728 0.9956 0.9890; 0.8361 0.4120 0.2408; 0.6692 0.6704 0.2397", "N": "0.9999 0.0031 0.1948; 0.1625 0.2471 0.1981; 0.9923 0.1621 0.4432; 0.1450 0.4134 0.4380; 0.9970 0.0052 0.6949; 0.1453 0.2537 0.6972; 0.9986 0.1680 0.9471; 0.1656 0.4171 0.9554; 0.0134 0.5065 0.1907; 0.1585 0.7640 0.1967; 0.0018 0.6623 0.4522; 0.1453 0.9117 0.4479; 0.9978 0.5039 0.6952; 0.1480 0.7563 0.7049; 0.9832 0.6554 0.9397; 0.1535 0.9273 0.9389; 0.3310 0.0034 0.2262; 0.5013 0.2440 0.2120; 0.3344 0.1807 0.4574; 0.5177 0.4112 0.4558; 0.3322 0.9834 0.6984; 0.5165 0.2402 0.6944; 0.3206 0.1745 0.9456; 0.4960 0.4276 0.9473; 0.3343 0.4838 0.2112; 0.4996 0.7672 0.1907; 0.3315 0.6843 0.4629; 0.5171 0.9094 0.4464; 0.3206 0.4937 0.6900; 0.5154 0.7545 0.6945; 0.3413 0.6589 0.9623; 0.4972 0.9051 0.9388; 0.6695 0.9999 0.2021; 0.8332 0.2337 0.1943; 0.6718 0.1662 0.4483; 0.8346 0.4142 0.4523; 0.6726 0.9981 0.7093; 0.8348 0.2473 0.6946; 0.6808 0.1721 0.9396; 0.8384 0.4121 0.9588; 0.6532 0.4918 0.1983; 0.8463 0.7612 0.1925; 0.6665 0.6631 0.4500; 0.8377 0.9179 0.4445; 0.6834 0.5087 0.6949; 0.8383 0.7557 0.6985; 0.6703 0.6720 0.9593; 0.8512 0.9090 0.9428"}}, "run_times": ["one phase's search with PET-MAD, and its r²SCAN+rVV10 relaxations in our DFT code, 2 runs (96 atoms): 133 to 204 s each on 8 vCPUs (AMD EPYC).", "one phase's r²SCAN+rVV10 relaxations in our DFT code as a clamped film, with starts and steps from PET-MAD (96 atoms): 151 s on 8 vCPUs (Intel Xeon).", "r²SCAN+rVV10 relaxations and responses to fields and strains, for 1 phase, in our DFT code (96 atoms): 1,137 s on 16 vCPUs (Intel Xeon 6975P-C).", "the phases relaxed again in r²SCAN, in our DFT code, with steps from PET-MAD (96 atoms): 118 s on 8 vCPUs (Intel Xeon).", "r²SCAN relaxations and responses to fields and strains, for 1 phase, in our DFT code (96 atoms): 2,121 s on 16 vCPUs (Intel Xeon).", "the phases relaxed again in PBEsol, in our DFT code, with steps from PET-MAD (96 atoms): 54 s on 8 vCPUs (AMD EPYC).", "PBEsol relaxations and responses to fields and strains, for 1 phase, in our DFT code (96 atoms): 674 s on 16 vCPUs (Intel Xeon Platinum 8488C).", "the phases relaxed again in LDA, in our DFT code, with steps from PET-MAD (96 atoms): 53 s on 8 vCPUs (AMD EPYC).", "LDA relaxations and responses to fields and strains, for 1 phase, in our DFT code (96 atoms): 610 s on 16 vCPUs (Intel Xeon Platinum 8488C).", "HSE06 single points in our DFT code, with a search for lower electronic states (96 atoms): 205 s on 16 vCPUs (Intel Xeon)."]}